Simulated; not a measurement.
{"formula": "SmScO3", "space_group": "Pnma", "property": "relaxed structure and ground state", "method": {"name": "LDA", "program": "our DFT code", "in_general": "The crystal is relaxed with density functional theory in our DFT code, a plane-wave PAW code, using LDA, the local density approximation, with spin. DFT starts from a learned potential's guess (PET-MAD or PET-OMat) where that lies near the starting structure, and from the starting structure too where the guess goes far. A few collinear magnetic orders are tried wherever a moment survives, and the relaxation keeps the starting symmetry unless such an order lowers it. All this is at 0 K, for perfectly ordered crystals, without zero-point energy, spin–orbit coupling, a Hubbard U or long-range dispersion forces.", "caveats": ["Holding 4f in the core can leave false steps in formation energy against La and Lu, which keep it in the valence. We haven't measured them in LDA. A frozen 4f shell overstates the lanthanides' contraction. In our r²SCAN tests against measured cells, insulators' volumes were typically 2% too large with Pr or Nd and 1 to 2% too small with Dy to Tm, against 0.5% too large with Y, La or Lu.", "Its PAW files were made for PBE, and in tests two programs' LDA formation energies typically differed by 0.01 eV per atom, and by 0.02 in oxides.", "Our PAW files hold the 4f electrons of Sm in the core, as those of a trivalent ion, so its 4f moments and levels are left out unless a method treats that shell by name."]}, "notes": ["Sm is calculated as trivalent, with its 4f electrons held in the core, so their moment and levels are left out. Its PAW file is pslibrary's, regenerated by Quantum ESPRESSO 7.5's atomic code with an added f projector that was set by agreement with VASP.", "Holding 4f in the core can leave false steps in formation energy against La and Lu, which keep it in the valence. We haven't measured them in LDA. A frozen 4f shell overstates the lanthanides' contraction. In our r²SCAN tests against measured cells, insulators' volumes were typically 2% too large with Pr or Nd and 1 to 2% too small with Dy to Tm, against 0.5% too large with Y, La or Lu."], "values": {"volume_Å3_per_atom": 12.13, "density_g_per_cm3": 6.66, "formation_energy_eV_per_atom": -3.873, "band_gap_eV": 4.43, "least_direct_gap_eV": 4.43, "magnetic_order_without_4f_moments": "none"}, "structure": {"cell": {"a": 5.701, "b": 7.835, "c": 5.433}, "sites": [["Sm", "4c", 0.062, 0.25, 0.482], ["Sc", "4a", 0, 0, 0], ["O", "4c", 0.4548, 0.25, 0.6168], ["O", "8d", 0.1974, 0.5612, 0.6953]], "relaxed_in": "LDA", "starting_structure": "a measured one from the Crystallography Open Database", "before_relaxation": {"space_group": "Pnma", "cell": {"a": 5.762, "b": 7.967, "c": 5.534}, "sites": [["Sm", "4c", 0.0569, 0.25, 0.4854], ["Sc", "4a", 0, 0, 0], ["O", "4c", 0.4512, 0.25, 0.6118], ["O", "8d", 0.1944, 0.5606, 0.6986]]}}, "measured": ["Measured at an unlisted temperature: a = 5.762 Å, b = 7.967 Å and c = 5.534 Å (Liferovich and Mitchell, Journal of Solid State Chemistry 177, 2188, 2004; COD 1532830). The relaxed volume is 4.5% smaller. In the measured cell, the relaxed fractional coordinates put every atom within 0.04 Å of its measured place."], "notes_on_the_results": {"notes": ["Relaxed SmScO₃: space group Pnma, 20 atoms in the primitive cell, 12.13 Å³ per atom, 6.66 g/cm³", "Neighbours: Sm has 8 O at 2.26 to 2.81 Å [1 more O at 3.31 Å]. Sc has 6 O (2 at 2.06, 2 at 2.07 and 2 at 2.08 Å) [ScO₆ octahedron]. O1 has 2 Sc at 2.07 Å and 2 Sm at 2.26 and 2.36 Å. O2 has 2 Sc at 2.06 and 2.08 Å (144° apart) and 3 Sm (1 at 2.30, 1 at 2.55 and 1 at 2.81 Å). The shortest Sm–Sc distance is 3.18 Å, Sm–Sm 3.81 Å and Sc–Sc 3.92 Å.", "Formation energy: −3.873 eV per atom, from rhombohedral Sm (space group R-3m), hcp Sc (space group P6_3/mmc) and O₂ molecules.", "Magnetism: no moments survive from a start with parallel spins. Sm's 4f moment is left out, since its 4f electrons are held in the core.", "Band gap (LDA): 4.43 eV, direct, at Γ."]}, "run_times": {"this_calculation": ["Our DFT code, LDA single point, 2 runs (20 atoms): 11 s (36 k-points, spin-polarised) and 11 s (180 k-points) on 4 vCPUs (AMD EPYC).", "Our DFT code, LDA relaxation (20 atoms, 36 k-points, 7 steps): 26 s on 4 vCPUs (AMD EPYC).", "Our DFT code, LDA single point with band energies, 2 runs (20 atoms, 36 k-points): 5 s (bands at 5 k-points) and 16 s (bands at 70 k-points) on 4 vCPUs (AMD EPYC).", "Together these used 4.6 vCPU-minutes."]}}